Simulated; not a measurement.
{"material": "amorphous Hf₈₅Y₁₅ oxide", "nominal_atomic_percent": {"Hf": 29.06, "O": 65.81, "Y": 5.13}, "how_its_cells_were_made": "The learned potential PET-MAD-S 1.6 cooled 6 melts of about 100 atoms (starting temperature 4300 to 4400 K) at 94 to 290 K/ps, with its pressure corrected to DFT's, to 45% of their starting temperature, and then to 300 K in a few ps. VASP, in r²SCAN+rVV10 without spin, then relaxed each glass's atoms and volume at 0 K. Springs kept the hot anions from pairing. So fast a quench leaves more disorder than a real glass has, and the composition may really crystallise or unmix.", "cell": "Number 1 of 6. One cell's values scatter about the glass's.", "atoms_in_the_cell": {"Hf": 29, "O": 67, "Y": 6}, "structure": {"method": "A learned potential's quench, last relaxed in r²SCAN+rVV10 by our DFT code.", "cubic_cell_side_angstrom": 10.846, "positions_angstrom": {"Hf": [[4.82, 9.15, 2.98], [8.68, 5.72, 10.58], [7.74, 8.62, 6.45], [7.84, 2.65, 6.16], [7.57, 0.54, 8.93], [2.26, 2.38, 7.05], [7.82, 0.18, 4.22], [3.65, 8.08, 0.09], [2.1, 10.7, 1.47], [0.92, 8.05, 2.77], [5.03, 0.53, 6.04], [6.02, 5.71, 1.47], [0.25, 7.22, 9.4], [3.0, 5.03, 10.47], [5.08, 3.44, 4.53], [7.72, 5.35, 7.5], [9.89, 9.74, 10.63], [4.48, 6.34, 7.76], [3.42, 0.27, 9.18], [9.36, 5.02, 4.29], [3.75, 2.4, 1.56], [10.81, 10.83, 7.24], [10.76, 7.75, 5.88], [5.86, 6.36, 4.65], [6.08, 0.27, 0.88], [5.7, 3.01, 9.1], [3.0, 8.96, 5.7], [0.25, 4.58, 1.62], [0.15, 4.78, 7.22]], "O": [[2.08, 6.93, 10.3], [8.96, 0.93, 5.9], [3.6, 3.64, 3.14], [7.85, 10.23, 10.8], [1.54, 0.78, 8.38], [1.77, 7.64, 4.64], [6.37, 1.41, 7.49], [10.26, 8.59, 1.44], [3.25, 7.59, 7.01], [0.32, 0.23, 0.53], [0.34, 9.19, 9.2], [4.79, 7.54, 9.33], [7.73, 3.3, 8.16], [0.87, 3.29, 8.38], [8.48, 3.23, 4.12], [9.62, 5.35, 8.72], [7.2, 4.45, 0.42], [4.03, 10.39, 4.5], [6.28, 6.97, 6.63], [4.2, 6.17, 0.84], [1.98, 1.64, 2.41], [10.2, 7.47, 3.86], [5.35, 0.02, 9.78], [9.96, 3.1, 0.69], [6.64, 10.17, 2.72], [9.59, 0.56, 8.95], [3.94, 2.17, 8.4], [5.84, 2.08, 1.91], [3.12, 5.1, 8.55], [8.5, 9.2, 4.55], [1.8, 3.76, 0.53], [5.98, 7.36, 2.81], [9.02, 0.96, 2.84], [5.67, 4.7, 8.15], [1.11, 9.46, 6.28], [0.7, 6.75, 7.54], [7.29, 6.31, 9.18], [1.46, 6.09, 2.37], [9.19, 7.83, 9.98], [1.81, 4.05, 6.16], [7.49, 6.99, 0.87], [9.28, 4.14, 6.33], [5.37, 8.98, 0.81], [1.02, 10.11, 3.12], [0.31, 3.8, 3.51], [7.28, 9.51, 8.19], [3.9, 2.24, 5.7], [2.75, 1.41, 10.79], [2.95, 8.66, 2.04], [6.64, 4.31, 5.77], [10.67, 5.89, 0.12], [4.48, 7.92, 4.59], [6.96, 1.82, 10.4], [2.7, 9.73, 10.45], [3.74, 10.39, 7.21], [6.45, 10.02, 5.64], [8.9, 6.86, 6.58], [4.27, 5.21, 5.29], [9.61, 9.23, 6.89], [4.17, 0.24, 1.77], [6.39, 1.73, 4.81], [0.15, 5.69, 5.34], [9.17, 5.19, 2.22], [7.85, 6.39, 4.29], [6.03, 4.73, 3.17], [4.53, 3.63, 10.8], [0.87, 1.34, 5.92]], "Y": [[6.83, 8.3, 9.96], [0.58, 2.09, 10.2], [8.37, 7.93, 2.74], [8.08, 2.94, 1.9], [2.15, 5.23, 4.35], [0.25, 1.44, 3.74]]}}, "density": {"method": "The volume that VASP's r²SCAN+rVV10 gave after the learned potential's quench.", "known_error": "It was 4% from the measured density (root mean square) in 45 oxide glasses and dense films.", "g_per_cm3": 8.83}, "thermal_conductivity": {"method": "Calculated by the harmonic theory of Allen and Feldman, in r²SCAN+rVV10 without spin, by our plane-wave PAW DFT code. That relaxed the cell's atoms again at its volume, to 0.003 eV/Å, and found its force constants by perturbation theory, at 500 eV and Γ. They were interpolated to 4×4×4 wavevectors, with the long-ranged forces of the Born charges. A mode's diffusivity sums its couplings to the others by the heat flux, and we gave that sum's delta function a Gaussian's standard deviation of 1.1 meV, which is four spacings of the lower half of the modes. The modes have Bose–Einstein statistics, and the structure is frozen at every temperature. Anharmonicity, the long free paths of sound waves, any electrons' heat and a film's interfaces are left out.", "known_error": "It usually reads low, and it failed its check on films. For about 55 bulk oxide glasses at room temperature, it gave a median 0.8 of the measured value, and 0.65 to 1.1 for eight in ten. About a quarter of those were measured as diffusivities, which we multiplied by our own heat capacities. For 19 oxide and nitride films the median was 0.8 too, but that range was 0.5 to 1.6, and it predicted the changes between one laboratory's films no better than assuming none. In–Zn and In–Ga–Zn oxides read 0.45 to 0.75, and no oxide of Hf or Zr could be checked. Other temperatures are nearly unchecked, and the cold values can be much lower still, as Si₃N₄'s was at 100 K.", "cautions": ["Some of these results are doubtful; see the notes after them."], "at_300_k_w_per_m_k": 0.861, "along_x_y_and_z_at_300_k_w_per_m_k": [0.855, 0.89, 0.836], "by_temperature_w_per_m_k": {"100 K": 0.43, "150 K": 0.591, "200 K": 0.712, "250 K": 0.799, "300 K": 0.861, "400 K": 0.937, "500 K": 0.98, "600 K": 1.01}, "notes_on_the_results": {"cautions": ["In this cell, some interpolated modes away from Γ are imaginary, and are left out."]}}, "dielectric_response": {"method": "Perturbation theory in r²SCAN+rVV10 by our DFT code, on a shifted 2×2×2 mesh, with the ions' part from the harmonic modes at Γ. One soft mode can dominate that part in a cell.", "known_error": "These weren't themselves checked against measurements. In 356 oxide cells both constants were a median 2% above those of a method in VASP, whose static constant erred by about 25% against measured oxides. That one was 1.6 to 1.8 times too high for five of nine films with much La or Zr, and only 0.4 to 0.6 of the four highest measured constants, those of Nb₂O₅, SrTa₂O₆, LaLuO₃ and a bismuth borate.", "electronic_dielectric_constant": 4.33, "static_dielectric_constant": 23.2, "mean_born_charges_e": {"Hf": 4.93, "O": -2.49, "Y": 3.98}}, "notes_on_the_results": {"remarks": ["1 of the 6 melts showed Bragg peaks at first, and ended amorphous only when cooled again, faster."]}, "run_times": ["r²SCAN+rVV10 relaxation, perturbation theory with a field and Allen–Feldman sums in our DFT code (102 atoms): 943 s on 16 vCPUs (AMD EPYC)."]}